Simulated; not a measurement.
{"formula": "Tl3AsS4", "space_group": "Pnma", "property": "relaxed structure and ground state", "method": {"name": "revPBE", "program": "dft", "in_general": "The crystal is relaxed with density functional theory in a plane-wave PAW code, using revPBE, a GGA functional, with spin. DFT starts from a learned potential's guess (PET-MAD or PET-OMat) where that lies near the starting structure, and from the starting structure too where the guess goes far. A few collinear magnetic orders are tried wherever a moment survives, and the relaxation keeps the starting symmetry unless such an order lowers it. All this is at 0 K, for perfectly ordered crystals, without zero-point energy, spin–orbit coupling, a Hubbard U or long-range dispersion forces.", "caveats": ["Spin–orbit coupling, which is left out, may narrow this gap. In our tests on 202 insulators with thallium, pooled over methods from PBE and r²SCAN to hybrids and G₀W₀, it took 0.15 eV off the gap in the median, and up to 1.0."]}, "values": {"volume_Å3_per_atom": 35.5, "density_g_per_cm3": 4.77, "formation_energy_eV_per_atom": -0.303, "band_gap_eV": 2.05, "least_direct_gap_eV": 2.08, "magnetic_order": "none"}, "structure": {"cell": {"a": 9.904, "b": 11.956, "c": 9.595}, "sites": [["Tl", "4c", 0.05, 0.25, 0.116], ["Tl", "8d", 0.0949, 0.5707, 0.3042], ["As", "4c", 0.201, 0.25, 0.5321], ["S", "4c", 0.1793, 0.25, 0.763], ["S", "4c", 0.4962, 0.25, 0.0543], ["S", "8d", 0.1843, 0.6004, 0.9702]], "relaxed_in": "revPBE", "starting_structure": "a measured one from the Crystallography Open Database", "before_relaxation": {"space_group": "Pnma", "cell": {"a": 8.894, "b": 10.855, "c": 9.079}, "sites": [["Tl", "4c", 0.1163, 0.25, 0.1094], ["Tl", "8d", 0.0612, 0.5494, 0.3042], ["As", "4c", 0.2193, 0.25, 0.5256], ["S", "4c", 0.194, 0.25, 0.7662], ["S", "4c", 0.496, 0.25, 0.068], ["S", "8d", 0.1557, 0.5869, 0.9646]]}}, "measured": ["The calculation began from the structure of COD 9001566 (Wilson et al., American Mineralogist 78, 1096, 1993)."], "notes_on_the_results": {"notes": ["Relaxed Tl₃AsS₄: space group Pnma, 32 atoms in the primitive cell, 35.50 Å³ per atom, 4.77 g/cm³", "Neighbours: Tl1 has 4 S (2 at 3.04, 1 at 3.21 and 1 at 3.62 Å) [TlS₄, with angles of 72, 91, 98 and 169°]. Tl2 has 5 S at 3.12 to 3.52 Å [1 more S at 4.18 Å]. As has 4 S (1 at 2.19, 2 at 2.20 and 1 at 2.23 Å) [AsS₄ tetrahedron]. S1 has 1 As at 2.23 Å and 5 Tl (2 at 3.12, 2 at 3.52 and 1 at 3.62 Å). S2 has 1 As at 2.19 Å and 3 Tl (1 at 3.21 and 2 at 3.34 Å). S3 has 1 As at 2.20 Å and 3 Tl (1 at 3.04, 1 at 3.34 and 1 at 3.39 Å). The shortest Tl–As distance is 3.74 Å.", "DFT ends in this structure from a learned potential's guess, which lay near the starting structure.", "Formation energy: −0.303 eV per atom, from hcp Tl (space group P6_3/mmc), grey As (space group R-3m) and orthorhombic S₈ (space group Fddd).", "Magnetism: no moments survive from a start with parallel spins.", "Band gap (revPBE): 2.05 eV, indirect, from Γ to the zone-boundary point k = (0, 0, 0.5). The least direct gap is 2.08 eV, at Γ. Spin–orbit coupling, which is left out, may narrow this gap. In our tests on 202 insulators with thallium, pooled over methods from PBE and r²SCAN to hybrids and G₀W₀, it took 0.15 eV off the gap in the median, and up to 1.0. Here k is in the reciprocal axes of the conventional cell."]}, "run_times": {"this_calculation": ["The learned potential PET-MAD, first guess at the structure, which DFT may not use (32 atoms): 12 s on 4 vCPUs (Intel Xeon).", "revPBE single point (32 atoms, 18 k-points, spin-polarised): 92 s on 4 vCPUs (Intel Xeon).", "revPBE relaxation, 3 runs (32 atoms): from 7 s (8 k-points, 2 steps) to 1.9 min (18 k-points, 11 steps) on 16 vCPUs, summing to 2.2 min.", "revPBE single point with band energies, 2 runs (32 atoms, 8 k-points): 13 s (bands at 29 k-points) and 19 s (bands at 47 k-points) on 16 vCPUs (AMD EPYC).", "Together these used 51 vCPU-minutes."]}}